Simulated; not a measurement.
{"material": "amorphous Ti₀.₈Y₀.₂O₁.₉ on GaN", "family": "amorphous insulators on GaN and silicon carbide", "design": {"channel": "GaN", "host": "Ti", "guest": "Y", "share": 0.2, "nitrogen": 0}, "what": "one cell of amorphous Ti₀.₈Y₀.₂O₁.₉", "formula": "Ti32Y8O76", "method": "Quenched from the melt with the learned potential PET-MAD, which also gave the vibrations, and relaxed with its cell in r²SCAN (our DFT code). The gap with vibrations is from one snapshot, so its difference from the gap at rest is noisy. A gap is at Γ. It passes over one filled level for every 20 anions, and up to as many empty ones that are spread over fewer than ten atoms. The number of empty levels that are passed over is 0 in r²SCAN, 0 in HSE06, and in dielectric-dependent PBE0 0 at rest and 1 in the snapshot. So those four gaps may not all end on the same level. With no empty level passed over in each, and the same filled ones, the gaps would be 3.30, 4.50, 4.84 and 4.46 eV. Our DFT code is version 0.2.0, and VASP is version 6.6.1, in our patched build r10. PET-MAD gives forces in two ways, as the gradient of its energy and by a quicker direct prediction, which needn't agree with it. This cell was quenched with the gradient, and the glasses in the method's own check against measurements with the direct forces. The optical permittivity is from r²SCAN in VASP.", "check_against_measurements": {"summary": "Barriers for holes were compared with 18 photoemission values from three groups, mostly of simple oxides on GaN. A change of insulator within one group's values was 0.63 eV off, against 1.03 eV for predicting no change, but among the metal oxides alone it was hardly better than predicting no change. Barriers for electrons failed the same check (1.6 eV off, no better than no change), and oxynitrides, the interface's own dipole and the other properties are unchecked.", "properties": {"barrier for holes": {"bar": "missed, with an error in a change of 0.63 eV, where 0.5 was allowed and predicting no change gives 1.03", "least_change_taken_as_resolved": "0.65 eV"}}, "failed": {"barrier for electrons": "an error in a change of 1.63 eV, against a bar of 0.50 and 1.60 for predicting no change"}}, "known_limit": "Against 12 measured cases on GaN and SiC, ten of this method's conduction edges were within about 0.8 eV, as often high as low. MgO's was about 3 eV too low, and that of an oxide of Al and Ti 1.5 eV too high. So a change in the barrier for electrons between insulators was no better than predicting none.", "caveats": ["By our own rule, a cell is partly crystallised if its cations' strongest Bragg peak is over half a perfect crystal's. Glassy ones have 0.15 to 0.4 of it, and some lie between.", "The hybrid's gaps of these glasses can miss those of real films by about 2 eV either way. Silica's is 9.9 eV against a measured 8.9 (Afanas'ev and Stesmans, 2000), and MgO's barriers on GaN are 2.3 eV for holes and 0.1 for electrons, against a measured 1.2 and 2.8 (Supardan and colleagues, 2019)."], "quench_ps": 14.1, "partly_crystallised": false, "density_g_cm3": 4.054, "optical_permittivity_zz": 4.877, "gap_ev": {"r2scan": 3.297, "hse06": 4.504, "dielectric_dependent_pbe0": 4.837, "dielectric_dependent_pbe0_with_vibrations": 4.551}, "cations": {"Ti": {"anions_around": 5.438, "median_bond_angstrom": 1.936}, "Y": {"anions_around": 8.0, "median_bond_angstrom": 2.361}}, "largest_force_left_ev_angstrom": 0.026, "structure_from_learned_potential": {"lattice_angstrom": [[11.336, 0.0, 0.0], [0.0, 11.336, 0.0], [0.0, 0.0, 11.336]], "sites_fractional": [["Ti", 0.8661, 0.9426, 0.9634], ["O", 0.085, 0.5381, 0.7207], ["O", 0.4933, 0.806, 0.3213], ["O", 0.7956, 0.3034, 0.931], ["O", 0.3926, 0.2, 0.389], ["O", 0.5159, 0.1584, 0.9123], ["Ti", 0.2004, 0.642, 0.8135], ["Ti", 0.4722, 0.3599, 0.6632], ["O", 0.8784, 0.6776, 0.7975], ["Y", 0.5748, 0.891, 0.6043], ["O", 0.2533, 0.7581, 0.312], ["O", 0.0364, 0.1746, 0.8523], ["Y", 0.4126, 0.5511, 0.0436], ["Y", 0.4558, 0.9565, 0.9526], ["O", 0.3361, 0.9825, 0.3096], ["O", 0.8509, 0.6485, 0.5814], ["O", 0.2433, 0.5793, 0.1554], ["Y", 0.2095, 0.7863, 0.0992], ["O", 0.6973, 0.8247, 0.1853], ["O", 0.5685, 0.4106, 0.0288], ["Ti", 0.6616, 0.1681, 0.4526], ["Ti", 0.1044, 0.816, 0.3589], ["O", 0.5292, 0.9766, 0.7689], ["O", 0.7747, 0.2883, 0.4161], ["Ti", 0.4417, 0.0789, 0.2499], ["Ti", 0.0869, 0.1647, 0.6836], ["O", 0.1697, 0.3125, 0.7095], ["O", 0.9623, 0.1158, 0.5954], ["O", 0.1565, 0.0237, 0.7439], ["O", 0.6055, 0.3104, 0.7423], ["O", 0.7416, 0.1441, 0.7625], ["O", 0.9407, 0.4869, 0.9129], ["O", 0.9942, 0.9476, 0.3893], ["O", 0.8612, 0.4864, 0.366], ["Ti", 0.579, 0.132, 0.7517], ["Ti", 0.4054, 0.5967, 0.5445], ["O", 0.2977, 0.3744, 0.2734], ["O", 0.4061, 0.9734, 0.5267], ["O", 0.6667, 0.7281, 0.7043], ["Ti", 0.9251, 0.5268, 0.7621], ["Ti", 0.8956, 0.6301, 0.4241], ["O", 0.5894, 0.813, 0.9533], ["Y", 0.7181, 0.0141, 0.2031], ["O", 0.763, 0.4731, 0.7071], ["O", 0.197, 0.8641, 0.4939], ["O", 0.858, 0.1586, 0.2086], ["Ti", 0.7108, 0.7397, 0.89], ["Ti", 0.216, 0.5108, 0.3004], ["O", 0.4409, 0.7506, 0.5361], ["O", 0.2753, 0.5893, 0.6337], ["Ti", 0.7829, 0.2421, 0.0901], ["Ti", 0.8647, 0.7602, 0.1721], ["Ti", 0.2625, 0.3184, 0.8704], ["Y", 0.1936, 0.2686, 0.1372], ["O", 0.0842, 0.437, 0.2305], ["Ti", 0.4989, 0.2631, 0.0362], ["O", 0.0191, 0.9399, 0.9257], ["O", 0.7964, 0.8899, 0.813], ["Ti", 0.8477, 0.7994, 0.686], ["Ti", 0.3527, 0.1256, 0.5313], ["Ti", 0.6872, 0.5831, 0.6223], ["O", 0.352, 0.3875, 0.5459], ["Ti", 0.1466, 0.041, 0.9273], ["O", 0.5451, 0.4121, 0.2879], ["O", 0.3662, 0.5445, 0.3941], ["O", 0.9882, 0.8676, 0.631], ["O", 0.6188, 0.0888, 0.5823], ["O", 0.5252, 0.5272, 0.6378], ["O", 0.3494, 0.3586, 0.0146], ["O", 0.6696, 0.5551, 0.4628], ["O", 0.572, 0.3235, 0.4842], ["O", 0.5799, 0.6173, 0.1489], ["O", 0.0275, 0.7239, 0.1788], ["O", 0.1234, 0.6714, 0.9507], ["O", 0.9027, 0.9338, 0.1509], ["O", 0.3829, 0.1776, 0.1384], ["Ti", 0.1918, 0.4451, 0.6056], ["O", 0.8254, 0.7863, 0.0029], ["O", 0.402, 0.7595, 0.0818], ["Y", 0.9403, 0.3175, 0.2986], ["Y", 0.0286, 0.5502, 0.0763], ["O", 0.8386, 0.7442, 0.3347], ["O", 0.8371, 0.5982, 0.1282], ["O", 0.7899, 0.0633, 0.4123], ["O", 0.1028, 0.1, 0.0767], ["O", 0.9584, 0.3087, 0.0796], ["O", 0.0816, 0.1809, 0.2853], ["O", 0.1317, 0.9221, 0.2218], ["O", 0.5853, 0.0942, 0.3331], ["O", 0.7818, 0.0698, 0.0115], ["O", 0.6261, 0.1983, 0.1223], ["O", 0.4319, 0.1906, 0.6604], ["O", 0.1317, 0.4462, 0.4664], ["O", 0.3342, 0.6018, 0.8777], ["Ti", 0.0277, 0.0433, 0.216], ["Ti", 0.6889, 0.4208, 0.3711], ["O", 0.7572, 0.3843, 0.1841], ["O", 0.1995, 0.1364, 0.5581], ["O", 0.6908, 0.5876, 0.9372], ["O", 0.2655, 0.168, 0.9048], ["Ti", 0.4262, 0.3682, 0.3847], ["O", 0.7726, 0.8895, 0.5663], ["Ti", 0.9802, 0.3155, 0.9192], ["Ti", 0.3604, 0.8488, 0.403], ["Ti", 0.5411, 0.7856, 0.1695], ["Ti", 0.6927, 0.5217, 0.0855], ["O", 0.9279, 0.3395, 0.7446], ["O", 0.3798, 0.3914, 0.7831], ["O", 0.0524, 0.6718, 0.4129], ["O", 0.2623, 0.9355, 0.9703], ["Ti", 0.77, 0.3003, 0.7735], ["O", 0.1345, 0.3773, 0.9591], ["O", 0.2105, 0.7895, 0.744], ["Ti", 0.8945, 0.9933, 0.5071], ["Ti", 0.1472, 0.8909, 0.6479], ["O", 0.5183, 0.9704, 0.1417]]}, "structure_after_r2scan": {"lattice_angstrom": [[11.276, 0.179, -0.088], [0.179, 11.225, -0.385], [-0.088, -0.385, 11.21]], "sites_fractional": [["Ti", 0.8749, 0.9387, 0.9606], ["O", 0.0787, 0.5357, 0.7244], ["O", 0.5075, 0.8156, 0.3563], ["O", 0.8003, 0.3065, 0.9329], ["O", 0.3661, 0.1932, 0.3748], ["O", 0.5273, 0.1658, 0.9152], ["Ti", 0.2014, 0.6476, 0.8102], ["Ti", 0.4647, 0.361, 0.6686], ["O", 0.8671, 0.6781, 0.7965], ["Y", 0.5622, 0.892, 0.5812], ["O", 0.2529, 0.7417, 0.3034], ["O", 0.0352, 0.1643, 0.8609], ["Y", 0.428, 0.5525, 0.0314], ["Y", 0.4564, 0.9812, 0.9552], ["O", 0.337, 0.96, 0.2832], ["O", 0.8601, 0.6368, 0.578], ["O", 0.2487, 0.5749, 0.1352], ["Y", 0.2241, 0.7802, 0.0896], ["O", 0.7177, 0.8248, 0.2248], ["O", 0.578, 0.4118, 0.0248], ["Ti", 0.6503, 0.1819, 0.4602], ["Ti", 0.085, 0.8119, 0.333], ["O", 0.5218, 0.9808, 0.7593], ["O", 0.7596, 0.3084, 0.4121], ["Ti", 0.435, 0.0756, 0.2547], ["Ti", 0.0648, 0.1692, 0.6882], ["O", 0.1656, 0.3088, 0.7313], ["O", 0.9466, 0.0997, 0.5977], ["O", 0.1483, 0.0237, 0.7356], ["O", 0.6013, 0.3159, 0.7449], ["O", 0.7397, 0.1413, 0.7592], ["O", 0.9375, 0.4834, 0.9054], ["O", 0.0, 0.969, 0.3785], ["O", 0.8689, 0.5048, 0.3546], ["Ti", 0.5726, 0.1313, 0.7466], ["Ti", 0.3917, 0.608, 0.5601], ["O", 0.298, 0.385, 0.2708], ["O", 0.3869, 0.993, 0.5135], ["O", 0.6624, 0.7279, 0.6885], ["Ti", 0.9179, 0.5298, 0.7556], ["Ti", 0.9372, 0.6271, 0.4302], ["O", 0.5782, 0.8262, 0.9331], ["Y", 0.7269, 0.0259, 0.2103], ["O", 0.767, 0.463, 0.6927], ["O", 0.1857, 0.8662, 0.4803], ["O", 0.8797, 0.1655, 0.2204], ["Ti", 0.7007, 0.7445, 0.8797], ["Ti", 0.2205, 0.5449, 0.29], ["O", 0.4099, 0.7636, 0.549], ["O", 0.2652, 0.5726, 0.6423], ["Ti", 0.8067, 0.2396, 0.0906], ["Ti", 0.8659, 0.7689, 0.1686], ["Ti", 0.2731, 0.3108, 0.8771], ["Y", 0.2019, 0.2685, 0.1359], ["O", 0.0914, 0.4491, 0.2373], ["Ti", 0.5153, 0.2667, 0.0487], ["O", 0.0268, 0.9264, 0.919], ["O", 0.7966, 0.8908, 0.8105], ["Ti", 0.8388, 0.7971, 0.6736], ["Ti", 0.3327, 0.1498, 0.5343], ["Ti", 0.6829, 0.5747, 0.6097], ["O", 0.3247, 0.3579, 0.5477], ["Ti", 0.1522, 0.0315, 0.9238], ["O", 0.5415, 0.3884, 0.2979], ["O", 0.3609, 0.5411, 0.4108], ["O", 0.9793, 0.8551, 0.6141], ["O", 0.6088, 0.0874, 0.5773], ["O", 0.5179, 0.5269, 0.635], ["O", 0.3596, 0.3554, 0.0233], ["O", 0.6595, 0.5583, 0.4521], ["O", 0.5381, 0.3026, 0.5073], ["O", 0.6015, 0.6157, 0.1644], ["O", 0.0397, 0.7228, 0.1784], ["O", 0.1151, 0.6705, 0.945], ["O", 0.9084, 0.9344, 0.1466], ["O", 0.3959, 0.1593, 0.1269], ["Ti", 0.1725, 0.4237, 0.6173], ["O", 0.8116, 0.7937, 0.0051], ["O", 0.42, 0.7469, 0.1121], ["Y", 0.9682, 0.3278, 0.3371], ["Y", 0.0386, 0.5457, 0.0706], ["O", 0.9109, 0.7659, 0.3557], ["O", 0.8472, 0.6066, 0.1197], ["O", 0.7833, 0.0671, 0.4099], ["O", 0.1092, 0.0938, 0.0773], ["O", 0.966, 0.3102, 0.0798], ["O", 0.1035, 0.1877, 0.2885], ["O", 0.1339, 0.916, 0.2183], ["O", 0.5799, 0.1092, 0.3327], ["O", 0.8016, 0.0802, 0.0115], ["O", 0.6455, 0.2029, 0.1291], ["O", 0.4178, 0.194, 0.6794], ["O", 0.0659, 0.3963, 0.5056], ["O", 0.3376, 0.6392, 0.8888], ["Ti", 0.0358, 0.053, 0.2208], ["Ti", 0.6963, 0.4321, 0.3362], ["O", 0.7588, 0.3982, 0.1781], ["O", 0.1788, 0.1482, 0.5585], ["O", 0.675, 0.5953, 0.9295], ["O", 0.2719, 0.1563, 0.9098], ["Ti", 0.4101, 0.3639, 0.3874], ["O", 0.7627, 0.8832, 0.5561], ["Ti", 0.9834, 0.3146, 0.9165], ["Ti", 0.3425, 0.8529, 0.4012], ["Ti", 0.5495, 0.7918, 0.201], ["Ti", 0.704, 0.5273, 0.0742], ["O", 0.9311, 0.3099, 0.7371], ["O", 0.3717, 0.4069, 0.7955], ["O", 0.0977, 0.6341, 0.4036], ["O", 0.2718, 0.9264, 0.9681], ["Ti", 0.7684, 0.2954, 0.7728], ["O", 0.1405, 0.3738, 0.9662], ["O", 0.1991, 0.7881, 0.7352], ["Ti", 0.8863, 0.983, 0.4953], ["Ti", 0.1372, 0.888, 0.6376], ["O", 0.5368, 0.9595, 0.1501]]}, "run_times": ["r²SCAN and HSE06 on the channel's crystal in our DFT code (4 atoms): 11 s on 16 vCPUs (Intel Xeon).", "melt and quench of the insulator on the channel with PET-MAD, 10 runs (293 atoms): 1,028 to 1,683 s each on 16 vCPUs (AMD EPYC).", "r²SCAN relaxation of the stack in our DFT code, 10 runs (383 atoms): 350 to 833 s each on 16 vCPUs (AMD EPYC).", "melt, quench and vibrations of the glass with PET-MAD, on its energy's gradient, 6 runs (116 atoms): 3,520 to 4,761 s each on 4 vCPUs (AMD EPYC).", "r²SCAN relaxation of the glass in our DFT code, 6 runs (116 atoms): 169 to 1,050 s each on 16 vCPUs (AMD EPYC, Intel Xeon).", "levels of the glass in our DFT code, once with HSE06 and twice with dielectric-dependent PBE0, 6 runs (116 atoms): 367 to 795 s each on 16 vCPUs (AMD EPYC, Intel Xeon)."]}